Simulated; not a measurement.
{"formula": "Sr6IrCu", "space_group": "C2/m", "property": "relaxed structure and formation energy", "method": {"name": "r²SCAN+rVV10", "program": "our DFT code", "known_error": "On layered crystals in our tests, it missed measured formation enthalpies by 0.08 eV per atom and volumes by 1.9% on average. Its competing phases and elements may have used any of our builds. Put on one zero, their energies agreed within 0.13 meV per atom in nine of ten, but about one magnetic run in fifty ended in another state."}, "notes": ["A learned potential took the relaxation's first steps, and DFT finished it. No distortion of lower symmetry was looked for, except any that an order of spins or orbitals brings, so the crystal may be unstable against one.", "The values with spin–orbit coupling rest on a further run, with no atom moved. All the others leave it out. In our tests on six compounds, our DFT code and VASP differed by 0.01 eV per atom on average in the coupling's effect on the formation energy.", "The hull is built from a list of measured and predicted phases of these elements, in the same method. Most of those were relaxed by a learned potential and then loosely by DFT, which in a few left the potential's cell as it was.", "In our tests the cohesive energies of 22 transition metals missed by 0.4 eV per atom on average, and a compound carries its elements' errors in proportion.", "The states at the Fermi level are averaged over about 0.1 eV.", "A label such as Sr1 counts that element's sites, in the structure's order.", "The formation energy is relative to fcc Sr (ferromagnetic in r²SCAN+rVV10, unlike the real metal; the moments lower that metal by about 8 meV per Sr atom), fcc Ir and fcc Cu.", "Our list of phases has no other structure of this formula, so none was compared."], "caution": "Some of these results are doubtful; see the notes after them.", "values": {"formation_energy_eV_per_atom": -0.056, "energy_above_hull_meV_per_atom": 60, "cohesive_energy_eV_per_atom": 2.98, "band_gap_eV": 0.0, "states_at_fermi_level_per_eV_per_atom": 0.67, "unenhanced_sommerfeld_coefficient_mJ_per_K2_per_mol_of_atoms": 1.58, "density_g_per_cm3": 3.83, "volume_Å3_per_atom": 42.36, "magnetic_order": "none", "formation_energy_with_spin_orbit_eV_per_atom": -0.04, "band_gap_with_spin_orbit_eV": 0.0, "states_at_fermi_level_with_spin_orbit_per_eV_per_atom": 0.68, "dimensions_of_bonding": 2, "is_polar": false, "nearest_neighbours_Å": {"Sr–Ir": 2.91, "Sr–Cu": 3.07}, "neighbours": {"Sr1": "1 Ir at 2.91 Å and 1 Cu at 3.07 Å (Ir–Sr–Cu 179°)", "Sr2": "1 Ir at 2.93 Å and 1 Cu at 3.07 Å (Ir–Sr–Cu 94°)", "Ir": "6 Sr (2 at 2.91 and 4 at 2.93 Å) [octahedron]", "Cu": "6 Sr at 3.07 Å [octahedron, angles 83 to 97°]"}, "lowest_mixture_of_other_formulas": [{"formula": "Sr6Ir", "space_group": "Pnma", "share_of_atoms": 0.716, "formation_energy_eV_per_atom": -0.128, "structure_is_from": "Alexandria"}, {"formula": "SrCu", "space_group": "P6_3/mmc", "share_of_atoms": 0.227, "formation_energy_eV_per_atom": -0.051, "structure_is_from": "the Materials Project"}, {"formula": "Sr2Ir2Cu", "space_group": "Immm", "share_of_atoms": 0.057, "formation_energy_eV_per_atom": -0.237, "structure_is_from": "Alexandria"}], "energy_above_that_mixture_meV_per_atom": 60}, "structure": {"cell": {"a": 7.43, "b": 12.898, "c": 7.416, "beta": 107.5}, "sites": [["Sr", "4i", 0.2476, 0, 0.7609], ["Sr", "8j", 0.2346, 0.1582, 0.2432], ["Ir", "2a", 0, 0, 0], ["Cu", "2d", 0, 0.5, 0.5]], "relaxed_in": "r²SCAN+rVV10", "before_relaxation": {"source": "a calculated one from the Alexandria database", "space_group": "C2/m", "cell": {"a": 7.487, "b": 12.947, "c": 7.47, "beta": 107.58}, "sites": [["Sr", "4i", 0.247, 0, 0.7603], ["Sr", "8j", 0.2348, 0.1588, 0.2427], ["Ir", "2a", 0, 0, 0], ["Cu", "2d", 0, 0.5, 0.5]]}}, "notes_on_the_results": {"notes": ["The strongest bonds, judged by their lengths, form layers, and the shortest contact between those is Sr–Sr at 4.38 Å.", "No moments survive from a start with parallel spins.", "The Sr–Sr contact of 4.38 Å isn't counted as a bond, but is at most 5% longer than the bonds in Sr metal, so the crystal's bonding may well be three-dimensional after all."]}, "run_times": {"relaxation_and_ground_state": ["The learned potential PET-MAD, first guess at the structure, which DFT may not use (8 atoms): 14 s on 4 vCPUs (AMD EPYC).", "Our DFT code, r²SCAN+rVV10 single point, 2 runs (8 atoms): 13 s (96 k-points, light settings) and 46 s (3×3×3 k-mesh, spin-polarised) on 4 vCPUs (AMD EPYC).", "Our DFT code, r²SCAN+rVV10 single point (8 atoms, 96 k-points, spin-polarised, light settings): 12 s on 16 vCPUs (AMD EPYC).", "Our DFT code, r²SCAN+rVV10 relaxation, 2 runs (8 atoms, 5 steps): 18 s (5×5×5 k-mesh) and 26 s (288 k-points) on 16 vCPUs (AMD EPYC).", "Our DFT code, r²SCAN+rVV10 single point with band energies (8 atoms, 135 k-points, bands at 211 k-points): 17 s on 16 vCPUs (AMD EPYC).", "Our DFT code, r²SCAN+rVV10 single point with density of states (8 atoms, 4×4×4 k-mesh, 8×8×8 k-mesh for the density of states): 13 s on 16 vCPUs (AMD EPYC).", "Our DFT code, r²SCAN+rVV10+SOC single point with density of states (8 atoms, 4×4×4 k-mesh, 8×8×8 k-mesh for the density of states): 34 s on 16 vCPUs (AMD EPYC).", "Together these used 37 vCPU-minutes."]}}